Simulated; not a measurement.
{"formula": "Ag2GeS3", "space_group": "Cc", "property": "surface energy and band edges", "of": {"face": "(1 1 0)", "terminations": ["half a plane of Ag, with S at 0.90 Å beneath it as cut", "half a plane of Ag, with S at 0.30 Å and Ag at 0.81 Å beneath it as cut"]}, "method": {"name": "r²SCAN on a slab", "program": "dft"}, "notes": ["The cut leaves half of one plane on each side, and a face that ends in a whole plane can have very different values.", "The cut breaks 10.8 Ag–S (2.51 to 2.61 Å) bonds per nm², for the two new faces together.", "The slab's two sides differ, so its energy and stress are their means, and any pair of numbers is in the order of the terminations.", "The slab is bare and stoichiometric. A learned potential (PET-OMat) chose its cut.", "The remaining notes are on the crystal's structure and ground state.", "r²SCAN puts Cu's and Ag's filled d levels too high, so such a compound's gap is typically 0.6 to 1.1 eV too narrow, and can close."], "caution": "Some of these results are doubtful; see the notes after them.", "structure": {"cell": {"a": 6.739, "b": 12.371, "c": 6.639, "beta": 105.44}, "sites": [["Ag", "4a", 0, 0.0971, 0], ["Ag", "4a", 0.0213, 0.2593, 0.5112], ["Ge", "4a", 0.4751, 0.0804, 0.4801], ["S", "4a", 0.1058, 0.4334, 0.3427], ["S", "4a", 0.1252, 0.2753, 0.9027], ["S", "4a", 0.1406, 0.0812, 0.3997]], "relaxed_in": "r²SCAN", "starting_structure": "a calculated one from the Open Quantum Materials Database", "slab": {"atoms": 72, "thickness_A": 17.3, "surface_cell": {"a": 7.04, "b": 13.28, "gamma": 82.7}}}, "values": {"mean_surface_energy_J_per_m2": null, "ionisation_energy_eV": null, "electron_affinity_eV": null}, "ground_state": {"method": "r²SCAN", "program": "dft", "energy_above_hull_meV_per_atom": 7, "magnetic_order": "none"}, "notes_on_the_results": {"notes": ["As cut, the slab has an electric field inside, from a polar cut or from charge that passes between its sides, and it wasn't relaxed. Another termination of this face needn't have one. Such a field tilts a slab's levels, and makes its energy depend on its thickness. So its figures are unreliable, and none is given as a value.", "The remaining notes are on the crystal's structure and ground state.", "Started from a learned potential's guess instead, DFT relaxes the crystal into another form, with space group Cc and 21.77 Å³ per atom, which is 7 meV per atom lower.", "The crystal lies 7 meV per atom above another structure of this formula, one from our own calculations in space group Cc too but with its atoms arranged differently."], "on_the_method": {"known_error": "None applies, since it gives no value."}}, "run_times": {"this_property": ["The learned potential PET-OMat, first guess at the structure, which DFT may not use (12 atoms): 8 s on 4 vCPUs (AMD EPYC).", "The learned potential PET-OMat, screening and relaxations of candidate slabs, 5 runs (at most 128 atoms): from 57 s (1 face) to 6.2 min (14 faces) on 16 vCPUs (AMD EPYC), summing to 13 min.", "r²SCAN single point, 25 runs: from 19 s (24 atoms, 25 k-points, cell with vacuum) to 8.7 min (120 atoms, 30 k-points, cell with vacuum) on 16 vCPUs (AMD EPYC), summing to 43 min.", "r²SCAN single point, 7 runs: from 20 s (24 atoms, 9 k-points, cell with vacuum) to 48 s (12 atoms, 160 k-points) on 4 vCPUs (AMD EPYC), summing to 3.8 min.", "r²SCAN relaxation in a fixed cell, 4 runs (16 k-points, cell with vacuum): from 30 s (24 atoms, 7 steps) to 58 s (36 atoms, 8 steps) on 16 vCPUs (AMD EPYC), summing to 2.6 min.", "r²SCAN single point with band energies, 2 runs (36 atoms, 25 k-points, bands at 20 k-points, cell with vacuum): 53 to 54 s each on 16 vCPUs (AMD EPYC).", "r²SCAN single point with band energies, 2 runs (12 atoms, bands at 1 k-point): 16 s (4×4×4 k-mesh) and 17 s (80 k-points) on 4 vCPUs (AMD EPYC).", "HSE06 single point with band energies (12 atoms, 4×4×4 k-mesh, bands at 1 k-point): 32 s on 16 vCPUs (AMD EPYC).", "HSE06 single point, 2 runs (24 atoms, 9 k-points, cell with vacuum): 59 s to 1.9 min each on 16 vCPUs.", "Together these used 17 vCPU-hours.", "These runs were for 10 cuts of its faces together."]}}